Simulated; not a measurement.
{"formula": "Sc3CuAl", "space_group": "Cmcm", "property": "Bader charges", "method": {"name": "r²SCAN, with Bader's analysis of the density", "program": "our DFT code", "known_error": "In our tests on over 100 crystals, our DFT code's and VASP's mean charges of an element differed by 0.01 e in the median, and by about 0.3 e at most, in perchlorates, where our DFT code's match a calculation with all the electrons."}, "notes": ["Sites are numbered by element in the order of the structure's list, and are given only where an element's atoms differ by 0.05 e or more.", "A Bader charge is not an oxidation state: in a salt it's usually smaller, and in an alloy it also counts how the atoms share the space.", "Our own script averages the atoms' charges, and gives any maximum of the density on a bond between two like atoms of a non-metal or metalloid to those atoms.", "Electrons between the atoms, as in an electride, count as an atom's unless the density has a maximum there.", "The remaining notes are on the crystal's structure and ground state.", "r²SCAN can give a metal moments that are too large, or that the real one lacks, and can choose the wrong order."], "caution": "The crystal's structure or ground state is in some doubt; see the notes after the results.", "structure": {"cell": {"a": 4.723, "b": 17.792, "c": 4.718}, "sites": [["Sc", "4c", 0, 0.061, 0.25], ["Sc", "4c", 0, 0.2493, 0.25], ["Sc", "4c", 0, 0.4361, 0.25], ["Cu", "4c", 0, 0.6583, 0.25], ["Al", "4c", 0, 0.8443, 0.25]], "relaxed_in": "r²SCAN", "starting_structure": "a calculated one from the Alexandria database"}, "values": {"mean_charges_e": {"Sc": 1.16, "Cu": -1.47, "Al": -1.71}, "charges_of_unlike_sites_e": {"Sc1": 1.02, "Sc2": 1.43, "Sc3": 1.02}, "mean_basin_volumes_Å3": {"Sc": 14.6, "Cu": 24.2, "Al": 28.8}, "electrons_outside_the_atoms_per_formula_unit": 0.29}, "ground_state": {"method": "r²SCAN", "program": "our DFT code", "energy_above_hull_meV_per_atom": 74, "magnetic_order": "ferromagnetic", "kind_of_order_is_decided_in_this_method": false}, "notes_on_the_results": {"notes": ["The density has maxima away from the nuclei, whose 0.29 electrons per formula unit belong to no atom.", "The basins leave out 2% of the cell, where the density is under 0.001 electrons per bohr³ or belongs to no atom.", "The remaining notes are on the crystal's structure and ground state.", "The magnetic order is undecided, since the lowest states are too close to rank with confidence."]}, "run_times": {"this_property": ["Our DFT code, r²SCAN single point with Bader charges (10 atoms, 560 k-points, spin-polarised): 46 s on 16 vCPUs (AMD EPYC)."]}}